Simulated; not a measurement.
{"formula": "Ti3GeC2", "space_group": "P6_3/mmc", "property": "the phonon spectrum, its stability, and the vibrational entropy and zero-point energy", "method": {"name": "harmonic phonons, starting from the crystal as relaxed in r²SCAN", "program": "dft", "settings": {"functional": "r2SCAN"}, "run_in": "r²SCAN", "by_quantity": ["standard entropy: r²SCAN, harmonic, at 298 K", "heat capacity: r²SCAN, harmonic, at constant volume, at 298 K", "highest phonon at Γ without LO–TO splitting: r²SCAN, harmonic"], "in_general": "Force constants come from frozen waves, after relaxing the crystal again if the functional is another, and the LO–TO splitting from Born charges. Anharmonicity is left out, so a structure that heat keeps stable can have imaginary modes. Soft modes depend strongly on the cell, and therefore on the functional. Nine in ten simple crystals' entropies lie within 6% of measured ones (76 tests; CRC Handbook; Robie and Hemingway, 1995). The DFT code gives the forces and Born charges. Our own scripts find the force constants and frequencies at the calculated wavevectors. phonopy interpolates between them, and the scripts sum over its modes."}, "notes": ["Harmonic phonons with r²SCAN, by frozen waves at 8 distinct wavevectors, interpolated by phonopy from a superlattice that is at least 12 Å across. The electrons are smeared by 0.15 eV, which weakens any anomaly that comes from the Fermi surface.", "Dispersion: every mode's frequency in cm⁻¹ along three lines from Γ, in the reciprocal axes of the conventional cell, up to the wave that doubles the primitive cell. A point with * is interpolated."], "structure": {"cell": {"a": 3.09, "c": 17.803}, "sites": [["Ti", "2a", 0, 0, 0], ["Ti", "4f", "1/3", "2/3", 0.1328], ["Ge", "2b", 0, 0, 0.25], ["C", "4f", "1/3", "2/3", 0.572]], "relaxed_in": "r²SCAN", "starting_structure": "a calculated one from the Materials Project"}, "values": {"has_no_imaginary_phonon_by_r²SCAN": true, "lowest_optical_phonon_at_Γ_(negative_if_imaginary)_by_r²SCAN_in_cm⁻¹": 85, "highest_phonon_at_Γ_without_the_LO_shift_by_r²SCAN_in_cm⁻¹": 675, "lowest_phonon_among_the_waves_that_double_the_cell_(negative_if_imaginary)_by_r²SCAN_in_cm⁻¹": 47, "most_imaginary_phonon_(negative_or_0_if_there_is_none)_by_r²SCAN_in_cm⁻¹": 0, "top_of_the_phonon_spectrum_by_r²SCAN_in_cm⁻¹": 693, "mean_phonon_frequency_by_r²SCAN_in_cm⁻¹": 372, "ratio_of_the_lowest_phonon_gap's_upper_edge_to_its_lower_(1_if_there_is_no_gap)_by_r²SCAN": 1.38, "zero-point_energy_by_r²SCAN_in_meV_per_atom": 69.2, "vibrational_entropy_at_298_K_by_r²SCAN_in_J/(K·mol_of_atoms)": 17.8, "harmonic_heat_capacity_at_298_K_by_r²SCAN_in_J/(K·mol_of_atoms)": 18.8}, "notes_on_the_results": {"notes": ["Stability: no mode is imaginary at the wavevectors that were calculated, and the interpolation finds none between them, though it can miss a weak instability to a uniform strain.", "At Γ the optical modes are at 85 (×2), 90 (×2), 124 (×2), 132, 157, 184 (×2), 186 (×2), 241, 272 (×2), 274 (×2), 277, 302, 400, 408, 562, 567, 616 (×2), 616 (×2), 617 (×2), 617 (×2), 667 and 675 cm⁻¹. The whole spectrum's top is 693 cm⁻¹.", "On the zone's boundary, where a wave doubles the cell, the lowest mode at each point is 47 cm⁻¹ at A, 97 cm⁻¹ at M and 98 cm⁻¹ at L. The softest has 59% of its kinetic energy on Ti and 32% on Ge, and moves the atoms mostly perpendicular to c.", "Branches, with each element's share of their kinetic energy: 24 from 0 to 408 cm⁻¹ (72% Ti, 25% Ge); 12 from 562 to 693 cm⁻¹ (94% C). The gap between them is 154 cm⁻¹ wide, and the frequency of its upper edge is 1.38 times that of its lower edge.", "The mean frequency is 372 cm⁻¹. By element it is 297 for Ti, 145 for Ge and 598 for C. At 298 K the root-mean-square displacement along one axis, averaged over all directions, is 0.053 Å for Ti, 0.084 Å for Ge and 0.060 Å for C.", "The zero-point energy is 69.2 meV per atom, and the vibrational free energy, with it, is 46 meV per atom at 298 K, −35 at 600 K and −198 at 1000 K. At 298 K the entropy is 17.8 and the heat capacity at constant volume 18.8 J/(K·mol of atoms), which is 75% of 3R. These leave out anharmonicity, thermal expansion and the electrons' part.", "Along (ζ, 0, 0), ζ = 0: 0 (×3), 85 (×2), 90 (×2), 124 (×2), 132, 157, 184 (×2), 186 (×2), 241, 272 (×2), 274 (×2), 277, 302, 400, 408, 562, 567, 616 (×2), 616 (×2), 617 (×2), 617 (×2), 667, 675; ζ = 1/4: 90, 92, 101, 118, 156, 168, 182, 184, 202, 216, 223, 224, 231, 255, 280, 282, 286, 287, 287, 297, 332, 343, 386, 389, 570, 573, 604, 605, 611, 612, 618, 620, 633, 633, 655, 657; ζ = 1/2: 97, 98, 128, 129, 202, 204, 251, 254, 259, 262, 264, 270, 287, 294, 295, 295, 296, 302, 343, 345, 356, 356, 397, 399, 575, 580, 585, 587, 599, 600, 611, 612, 647, 648, 691, 693.", "Along (ζ, ζ, 0), ζ = 0: as above; ζ = 1/3*: 104 (×2), 116 (×2), 205, 206, 280 (×2), 280 (×2), 280, 292, 304 (×2), 306 (×2), 317, 332, 350, 356, 357 (×2), 361 (×2), 575 (×2), 577 (×2), 628, 630, 647 (×2), 648 (×2), 664, 666; ζ = 1/2: 97, 98, 128, 129, 202, 204, 251, 254, 259, 262, 264, 270, 287, 294, 295, 295, 296, 302, 343, 345, 356, 356, 397, 399, 575, 580, 585, 587, 599, 600, 611, 612, 647, 648, 691, 693.", "Along (0, 0, ζ), ζ = 0: as above; ζ = 1/4*: 24 (×2), 37, 68 (×2), 103 (×2), 108, 122 (×2), 178, 184 (×2), 186 (×2), 229, 272 (×2), 273 (×2), 285, 301, 401, 407, 563, 567, 616 (×2), 616 (×2), 617 (×2), 617 (×2), 668, 674; ζ = 1/2: 47 (×4), 74 (×2), 115 (×4), 185 (×4), 205 (×2), 273 (×4), 295 (×2), 404 (×2), 565 (×2), 616 (×4), 617 (×4), 671 (×2)."]}, "run_times": {"this_calculation": ["r²SCAN single point (12 atoms, 1,024 k-points): 21 s on 4 vCPUs (Intel Xeon).", "r²SCAN single point, 47 runs: from 35 s (12 atoms, 1,024 k-points) to 30 min (48 atoms, 256 k-points) on 16 vCPUs, summing to 4.4 h.", "phonopy, phonon spectrum and thermal properties from given force constants (12 atoms): 2 s on 4 vCPUs (AMD EPYC).", "phonopy, phonon dispersion from given force constants (12 atoms): 1 s on 4 vCPUs (AMD EPYC).", "Together these used 71 vCPU-hours."]}}